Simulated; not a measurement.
{"formula": "BaSnSi3O9", "space_group": "P-6c2", "property": "point defect", "of": {"defect": "O vacancy", "site": ["O", "6k", 0.4173, 0.2774, 0.25]}, "method": {"name": "r²SCAN supercell at one k-point, searched from several starting structures in PBEsol, corrected for its size, and set against HSE06's band edges", "program": "VASP 6.6.1, with our DFT code for the band edges and the permittivity, and pydefect 0.10.1 for the correction", "known_error": "Seven anion vacancies' levels were 0.6 eV from measured ones on average; formation energies were 0.5 eV off for Schottky and Frenkel pairs, nearly all in halides, and a like calculation of neutral oxygen vacancies was 0.8 eV off."}, "notes": ["Charges from +2 to 0 were calculated, in a supercell of 84 atoms whose images lie 9.9 Å apart. There, at one mean-value k-point, away from Γ, VASP relaxed nine defect structures with PBEsol, and then, with r²SCAN, the best at each charge that the defect held. A relaxation stops, often at its first step in the second functional, once it is predicted to gain under 4 meV more in the first or 8 meV in the second, and that gain is counted. One that runs out of steps may have up to 50 meV left. The size correction (after Kumagai and Oba) uses a static permittivity of 7.2 to 8.1 by axis. Of two sites it is on the one that is lowest at a charge of +2, by 0.43 eV in PBEsol. Its other charges were started only there, and on another site its levels may differ.", "The remaining notes are on the crystal's structure and ground state.", "The gap in r²SCAN is typically 20 to 30% too narrow, by our tests."], "caution": "Some of these results are doubtful; see the notes after them.", "structure": {"cell": {"a": 6.753, "c": 9.888}, "sites": [["Ba", "2a", 0, 0, 0], ["Sn", "2c", "1/3", "2/3", 0], ["Si", "6k", 0.4479, 0.0503, 0.25], ["O", "6k", 0.4173, 0.2774, 0.25], ["O", "12l", 0.0873, 0.41, 0.1144]], "relaxed_in": "r²SCAN", "starting_structure": "a measured one from the Crystallography Open Database"}, "values": {"host_band_gap_eV": 5.8, "stable_charges": [2, 0], "further_charges_may_be_stable": true, "transition_levels": [{"charges": "+2/0", "above_valence_band_eV": 2.57, "below_conduction_band_eV": 3.23}], "formation_energy_with_fermi_level_at_valence_band_top_eV": {"+2": -2.23, "+1": 0.54, "0": 2.91}, "formation_energy_with_fermi_level_in_mid_gap_eV": 2.91, "growth_for_these_energies": {"favours_the_defect": "most", "chemical_potentials_from_elements_at_0_K_eV": {"O": -3.0}, "in_equilibrium_with": ["elemental Sn", "solid SiO₂ from the Materials Project", "solid BaSi₂O₅ from the Materials Project"]}, "opposite_growth": {"chemical_potentials_from_elements_at_0_K_eV": {"O": -1.1}, "in_equilibrium_with": ["O₂ gas at 1000 K and 1 bar"], "adds_to_formation_energy_eV": 1.9}, "capture_of_a_carrier": {"charge_before": 2, "captures": "electron", "zero_phonon_line_eV": 3.03, "relaxation_energy_eV": 2.02, "mean_phonon_energy_meV": 37, "huang_rhys_factor": 54.2, "classical_barrier_to_nonradiative_capture_eV": 0.13, "emission_peak_if_radiative_eV": 1.01, "emission_width_at_300_K_eV": 0.82}}, "ground_state": {"method": "r²SCAN", "program": "our DFT code", "energy_above_hull_meV_per_atom": 0, "magnetic_order": "none"}, "notes_on_the_results": {"notes": ["Aligned by the mean electrostatic potential, HSE06's valence-band top lies 0.86 eV below r²SCAN's, and its conduction-band bottom 0.29 eV above r²SCAN's, whose gap is 4.65 eV with the supercell's settings. These values leave out spin–orbit coupling, which hardly changes the ground state's gap. Unless it is said below, a deep level stays put while those edges move, so its depth changes by that edge's shift.", "The level (+2/0) takes more than one electron at once (negative U), and there the charge +1 lies 0.20 eV higher.", "At a charge of +2, one Si atom nearby moves 1.0 Å away from the site, and then has 4 O at 1.59 to 1.74 Å. At a charge of 0, its 2 nearest Si (at first 1.64 Å away) move about 0.2 Å inwards.", "At a charge of +2 the defect can capture an electron from the conduction-band bottom, which frees 3.03 eV. The atoms then move, by 4.4 amu^½ Å in mass-weighted distance, and give 2.02 eV to phonons, so the emission peaks at 1.01 eV. Of that relaxation, 0.40 eV is the correction for the cell's size, mostly for the ions' polarisation beyond it. The motion and its forces are only those within the cell. By the forces that set off that motion, the phonons' mean energy is 37 meV, and so the Huang–Rhys factor is 54. That makes the band 0.65 eV wide at half its height in the cold, and 0.82 eV at 300 K. The two states' parabolas cross 0.13 eV up, which is the classical barrier to capture without light. Any error in HSE06's gap passes into these energies. This capture is at the level (+2/+1), 2.77 eV above the valence-band top and 3.03 eV below the conduction-band bottom. That isn't among the levels above, since the state at a charge of +1 misses being stable by 0.20 eV where it comes nearest. In that state, with one unpaired electron and 50% of the atoms' spin on one Si, one Si atom nearby moves 1.0 Å away from the site, and then has 4 O at 1.60 to 1.76 Å. Stiff modes rule the phonons' mean energy, so the Huang–Rhys factor is a lower bound. The electron is taken from its band's edge, though by this method it first traps itself in this crystal, by 0.31 eV, which would lower the zero-phonon line by as much. In our tests in GaN, this method's emission peaks were 0.15 to 0.9 eV too low.", "No run was made at a negative charge, since the search stops where PBEsol shows no level of the defect's own for more electrons, so such a state isn't ruled out.", "A separate search, for the crystal's neutral vacancies, which our DFT code relaxed from a learned potential's guesses, found this defect lower, with a formation energy at the valence-band top of 2.35 eV at a charge of 0, though perhaps on another site. So a stable charge or a level may be missing or wrong here.", "O₂ is taken as no richer than at 1000 K and 1 bar, and all else is at 0 K. With the Fermi level less than 1.12 eV above the valence-band top its energy is below zero, so it would form until it had pushed the Fermi level back.", "Only the nearest neighbours are listed, so longer bonds may be left out. HSE06 often makes so wide a gap too narrow, by a few tenths of an eV or, in the widest, by over 2 eV, so levels may lie further from one edge or both than is given, and one just inside the true gap may be missed. The edges' error also passes into the formation energies of charged states, and of those with a shallow or localised carrier."]}, "run_times": {"this_property": ["Our DFT code, r²SCAN single point (28 atoms, 48 k-points): 6 s on 16 vCPUs (AMD EPYC).", "Our DFT code, HSE06 single point with band energies (28 atoms, 18 k-points, bands at 1 k-point): 85 s on 16 vCPUs (AMD EPYC).", "Our DFT code, r²SCAN single point with band energies (28 atoms, 75 k-points, bands at 4 k-points): 21 s on 4 vCPUs (AMD EPYC).", "Our DFT code, r²SCAN DFPT Γ-point phonons, permittivity and Born charges with their ground state (28 atoms, 48 k-points, further k-points of its own for the field's response): 3.0 min on 4 vCPUs (AMD EPYC 9R45).", "pydefect, finite-size charge corrections, 9 runs: 2 to 4 s each on 4 vCPUs, summing to 21 s.", "Its runs, timed or not, include those on the perfect crystal, and any on an element, but not those behind its hull of competing phases."]}}